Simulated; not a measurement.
{"formula": "La5Cu6", "space_group": "Cmmm", "property": "plasma frequency and Fermi velocity", "method": {"name": "r²SCAN", "program": "The DFT code and BoltzTraP2 26.3.1", "known_error": "In our tests on 28 metals, its plasma frequencies missed the measured ones by 13% in the median and were mostly too high, most of all in the magnets Fe and FeSn, at 1.7 and 2.6 times the measured."}, "notes": ["BoltzTraP2 interpolated the bands from 912 irreducible k-points. The sums over the Fermi surface are at 300 K, without spin–orbit coupling. The plasma frequency is Drude's, unscreened. All electrons are taken to have one mean free path λ, which isn't calculated. Correlations that make electrons heavier are left out.", "These are the figures of the magnetic order that is given, and can change much with that order."], "caution": "The crystal's structure or ground state is in some doubt; see the notes after the results.", "structure": {"cell": {"a": 4.382, "b": 30.736, "c": 3.905}, "sites": [["La", "2a", 0, 0, 0], ["La", "4i", 0, 0.386, 0], ["La", "4j", 0, 0.1966, 0.5], ["Cu", "4i", 0, 0.2725, 0], ["Cu", "4j", 0, 0.0816, 0.5], ["Cu", "4j", 0, 0.4601, 0.5]], "relaxed_in": "r²SCAN", "starting_structure": "a calculated one from the Alexandria database"}, "values": {"plasma_frequency_eV": 2.86, "rms_fermi_velocity_1e5_m_per_s": 3.19, "resistivity_times_mean_free_path_1e-16_ohm_m2": 20.9, "lowest_plasma_frequency_eV": 2.24, "highest_plasma_frequency_eV": 3.31, "resistivity_times_mean_free_path_along_best_axis_1e-16_ohm_m2": 16.8, "resistivity_times_mean_free_path_along_worst_axis_1e-16_ohm_m2": 30.4, "spin_polarisation_of_current_percent": -12}, "ground_state": {"method": "r²SCAN", "program": "dft", "energy_above_hull_meV_per_atom": 16, "magnetic_order": "ferromagnetic", "kind_of_order_is_decided_in_this_method": false}, "notes_on_the_results": {"notes": ["The plasma frequency is 3.31 eV along a, 2.94 along c and 2.24 along b, with a root mean square of 2.86.", "The resistivity times λ is 16.8 × 10⁻¹⁶ Ω m² along a, 19.6 along c and 30.4 along b, with a harmonic mean of 20.9.", "The mean plasma frequency is 1.90 eV for the majority spin and 2.14 eV for the minority spin, which add in squares. In these sums the two spins have 0.37 and 0.37 states per eV and atom, with root-mean-square velocities of 2.98 and 3.38 × 10⁵ m/s. With one relaxation time, the current's spin polarisation is 12%, in favour of the minority spin.", "The remaining notes are on the crystal's structure and ground state.", "The magnetic order is undecided, since a rougher run with opposed spins, which are slight within the atomic spheres, ended near or below parallel spins and wasn't followed up. DFT often gives a metal weak moments that the real one lacks, so this one's may not be real."]}, "run_times": {"this_property": ["r²SCAN single point with band energies, 9 runs (11 atoms, 336 k-points, spin-polarised): from 40 s (bands at 65 k-points) to 84 s (bands at 304 k-points) on 16 vCPUs (AMD EPYC), summing to 10 min.", "BoltzTraP2, band interpolation and Boltzmann transport, 4 runs (11 atoms): from 5 s (19 bands, 65 irreducible k-points) to 14 s (20 bands, 912 irreducible k-points) on 4 vCPUs (AMD EPYC), summing to 33 s.", "Together these used 2.8 vCPU-hours."]}}